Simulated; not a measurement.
{"material": "amorphous SiO₂/largely crystalline HfO₂ with an oxide layer of 50% Pr and 50% Ti, at 3.6×10¹⁴ cations/cm²", "family": "thinner and thicker dipole layers between amorphous silica and largely crystalline hafnia", "design": {"dopant": "Pr", "codopant": "Ti", "share": 50, "cations": 4}, "added_cations_1e14_per_cm2": {"Pr": 1.81, "Ti": 1.81}, "method": "Learned potentials made this structure. NEP89 quenched the two films, and PET-MAD relaxed them, and then, with every mass set to 25 u, melted the middle of the stack at 5000 K, held it at 3200 K for 4.5 ps, cooled it to 1400 K in 9 ps and then to 100 K, and relaxed it. r²SCAN in our DFT code at 500 eV (PAW, Γ point, dipole correction) then relaxed it for up to 12 steps, towards 0.12 eV/Å. Atoms tagged 0 stayed where the potentials put them, and those tagged 2 moved as one body. The undoped stacks' and crystalline oxides' values were calculated beforehand in our DFT code, with the same PAW files. A threshold shift is the vacuum step of a blank, which is the same stack with a layer of HfO₂, less this stack's. The learned potential is poor for open 4f shells, so it melted La in place of Pr, and only the DFT relaxation tells the two apart. There Pr is trivalent, with its 4f electrons held in the core, so their levels are left out of the gap. The blank's layer has as many cations as this one. What HSE06 adds to the blank is taken from a blank with eight. No cell was tested for whether bonds still join the silica to the hafnia.", "check_against_measurements": "At this dose the method failed its check. With La, Al and Y, mean shifts from the blank were 0.165 V off, where predicting no shift gives 0.166, though the three came out in the measured order. From the stack with no layer, which wasn't the check's zero, they were 0.05 V off. The measured values were interpolated or scaled from other doses, and the other elements and quantities are unchecked at this one. No measured shift was compared for Pr. Measured with Ti alone, in other stacks: about +0.25 V for 1 nm of its oxide (Maeng et al., Applied Physics Letters 96, 082905, 2010).", "limits": "There is no silicon channel, gate metal or fixed charge, and the layer was put at the interface by hand. The potentials have no explicit long-range electrostatics. PET-MAD's energies favour large dipoles more than r²SCAN's do, so it probably exaggerates differences between layers. The slab's free faces can set its gap. The melt's height is fixed by an assumed volume for each oxide, which the added thickness mostly repeats.", "note": "This is one small glass. Its step scatters from glass to glass by 0.6 to 1.2 V, depending on the layer, so only the mean of many is a prediction. A state's shares are as our DFT code divides it among the atoms, and another division would give other shares.", "caution": "Some of these results are doubtful; see the notes after them.", "zero_of_the_shifts": "The blank only adds HfO₂ to HfO₂, which should shift nothing, yet its vacuum step lies 0.21 ± 0.05 V from that of the stack with no layer, for an unknown cause. So the zero of these shifts is unsure by about that much, and those from the blank were mostly more negative than the measured ones.", "threshold_shift_of_all_cells_V": {"mean": -0.266, "standard_error": 0.067, "cells": 128, "mean_from_the_stack_with_no_layer": -0.053}, "r2SCAN": {"vacuum_step_hafnia_less_silica_eV": 0.025, "slab_gap_eV": 3.352, "highest_filled_state_shares": {"O": 0.95, "Si": 0.0, "Hf": 0.04, "Ti": 0.0, "Pr": 0.0}, "lowest_empty_state_shares": {"O": 0.23, "Si": 0.01, "Hf": 0.04, "Ti": 0.71, "Pr": 0.01}, "threshold_shift_V": -1.145, "largest_force_left_eV_per_angstrom": 0.095, "dopants": {"Pr": {"effective_coordination_number": 5.36, "oxygen_bond_angstrom": 2.42, "share_of_its_oxygens_on_Si": 0.5, "share_of_its_oxygens_on_Hf": 0.5}, "Ti": {"effective_coordination_number": 4.06, "oxygen_bond_angstrom": 1.851, "share_of_its_oxygens_on_Si": 0.22, "share_of_its_oxygens_on_Hf": 0.67}}, "Si_O_Si_bridges": 43, "oxygens_on_one_Si": 9, "O_O_bonds": 0}, "HSE06_on_that_structure": {"vacuum_step_hafnia_less_silica_eV": -0.056, "slab_gap_eV": 4.628}, "structure_from_the_learned_potentials": {"cell_angstrom": [10.5, 10.5, 28.0], "elements": "O O O O Si O O Si O O O Si O O Si O O Si O O O O O O O O O O Si O Si O Si O O Si O Si O O O O Si O Si O O Si O O Si Si Si O O Si O O O O O Si Si O Si Si O Si Si Si O O O O O O O O O O O Hf Hf O Hf Hf O O O O O O O O O O O O O Hf O Hf O Hf O O O Hf O O O O Hf O O O O O Hf O Hf O Hf Hf Hf Hf Hf Hf Hf Hf O O O Hf Hf O O Hf O O O Hf O Hf Ti O O O O O Ti Pr O O Pr", "tags": "10111101010011110011001101001001100010001001010101010111000000010100100111211111222121211122212122222212121112221111221211211111212212222222111211111111111", "positions_angstrom": [[1.244, 2.173, 9.716], [8.316, 8.392, 5.531], [6.574, 3.197, 12.024], [1.851, 0.255, 12.523], [0.24, 3.43, 13.008], [0.928, 4.17, 11.63], [6.318, 6.711, 5.352], [5.605, 1.996, 11.71], [1.421, 1.264, 5.606], [6.293, 0.5, 11.892], [6.534, 1.057, 6.031], [5.37, 5.598, 6.044], [3.77, 9.912, 10.214], [4.349, 5.379, 9.852], [9.111, 8.55, 13.238], [10.209, 2.168, 12.018], [9.181, 1.003, 5.672], [1.27, 0.757, 8.903], [9.385, 7.804, 14.617], [8.184, 9.872, 13.428], [0.269, 9.429, 5.807], [5.67, 9.144, 5.839], [8.317, 7.404, 12.324], [3.209, 7.552, 8.99], [2.613, 5.385, 7.647], [6.722, 6.2, 10.798], [7.86, 4.992, 8.208], [8.038, 2.604, 7.389], [5.112, 6.071, 11.158], [3.978, 0.631, 5.807], [2.709, 4.539, 6.263], [9.189, 6.227, 10.089], [3.406, 8.299, 10.423], [3.137, 3.019, 6.56], [5.168, 0.045, 8.104], [8.206, 8.943, 8.431], [1.009, 10.115, 10.005], [0.126, 0.5, 6.19], [1.202, 4.577, 5.671], [2.591, 0.856, 7.976], [4.161, 1.962, 12.405], [9.595, 8.329, 7.853], [6.825, 8.054, 6.114], [4.656, 7.642, 11.158], [2.78, 1.459, 6.475], [5.113, 1.845, 10.051], [8.992, 4.563, 5.869], [8.039, 7.155, 10.751], [10.44, 6.802, 5.878], [9.56, 4.232, 13.69], [10.389, 5.257, 6.352], [1.176, 9.63, 11.618], [3.793, 6.082, 8.488], [10.334, 9.043, 12.284], [9.495, 3.584, 9.852], [6.661, 10.41, 13.373], [3.939, 5.173, 5.375], [8.042, 10.459, 7.866], [7.034, 8.044, 7.743], [0.086, 0.824, 7.802], [4.993, 6.322, 7.445], [9.786, 8.22, 6.237], [7.77, 4.099, 6.859], [8.026, 8.62, 10.005], [9.235, 4.966, 9.078], [4.545, 0.525, 9.447], [6.305, 4.276, 6.2], [5.329, 0.082, 6.482], [0.243, 2.992, 10.701], [7.97, 1.132, 6.754], [10.423, 5.112, 7.986], [2.13, 8.315, 11.387], [3.239, 0.228, 15.173], [9.785, 3.512, 18.833], [5.724, 7.076, 22.593], [9.818, 6.999, 19.04], [4.582, 3.535, 19.047], [9.371, 5.397, 16.872], [4.605, 0.134, 18.941], [5.683, 9.224, 13.837], [8.487, 1.824, 20.831], [1.767, 8.821, 22.22], [4.353, 0.073, 21.12], [4.753, 1.879, 17.033], [9.6, 3.575, 21.12], [5.723, 5.418, 18.469], [5.765, 5.319, 20.637], [9.763, 8.864, 17.049], [4.225, 3.045, 14.861], [4.636, 4.992, 16.863], [8.166, 7.071, 22.646], [2.914, 0.072, 22.644], [3.238, 5.323, 20.832], [9.785, 1.775, 16.943], [0.473, 7.074, 22.592], [1.777, 3.671, 18.872], [5.724, 3.572, 22.595], [0.516, 8.821, 20.635], [2.914, 3.572, 22.648], [1.766, 5.322, 22.22], [8.165, 0.072, 22.644], [7.019, 8.821, 22.221], [1.864, 4.832, 16.579], [1.767, 1.82, 22.22], [1.705, 7.049, 18.159], [0.515, 5.323, 20.634], [9.84, 0.154, 19.001], [0.6, 8.59, 18.553], [4.719, 7.116, 19.046], [3.237, 1.824, 20.831], [8.489, 8.822, 20.831], [8.486, 5.323, 20.83], [8.46, 7.306, 16.401], [7.061, 3.737, 18.407], [4.029, 7.238, 14.836], [7.144, 10.499, 18.82], [8.165, 3.574, 22.647], [5.765, 1.814, 20.638], [2.842, 1.493, 13.759], [0.514, 1.813, 20.636], [3.196, 3.593, 17.454], [4.689, 8.981, 16.874], [7.017, 1.82, 22.222], [5.955, 8.729, 18.443], [3.412, 0.161, 17.144], [0.604, 5.385, 18.302], [0.675, 1.832, 18.474], [8.56, 3.492, 17.108], [4.352, 3.574, 21.124], [6.03, 1.797, 18.608], [2.914, 7.072, 22.645], [5.765, 8.82, 20.637], [1.795, 10.223, 18.228], [9.603, 0.073, 21.118], [7.017, 5.322, 22.222], [3.237, 8.822, 20.83], [0.474, 3.574, 22.59], [4.352, 7.074, 21.121], [5.724, 0.073, 22.593], [0.473, 0.073, 22.592], [7.126, 3.789, 15.456], [8.564, 0.051, 17.388], [7.263, 9.07, 16.656], [9.603, 7.073, 21.118], [5.874, 2.446, 15.504], [7.276, 1.685, 16.91], [6.857, 6.841, 15.161], [4.907, 5.407, 12.585], [6.42, 1.174, 14.374], [7.029, 6.921, 17.984], [5.458, 8.109, 15.264], [7.384, 4.941, 13.368], [2.182, 1.883, 17.093], [1.505, 3.019, 13.947], [3.27, 5.199, 14.571]]}, "structure_after_r2SCAN": {"cell_angstrom": [10.5, 10.5, 28.0], "elements": "O O O O Si O O Si O O O Si O O Si O O Si O O O O O O O O O O Si O Si O Si O O Si O Si O O O O Si O Si O O Si O O Si Si Si O O Si O O O O O Si Si O Si Si O Si Si Si O O O O O O O O O O O Hf Hf O Hf Hf O O O O O O O O O O O O O Hf O Hf O Hf O O O Hf O O O O Hf O O O O O Hf O Hf O Hf Hf Hf Hf Hf Hf Hf Hf O O O Hf Hf O O Hf O O O Hf O Hf Ti O O O O O Ti Pr O O Pr", "tags": "10111101010011110011001101001001100010001001010101010111000000010100100111211111222121211122212122222212121112221111221211211111212212222222111211111111111", "positions_angstrom": [[1.218, 2.169, 9.707], [8.316, 8.392, 5.531], [6.721, 3.196, 12.034], [1.862, 0.31, 12.406], [0.32, 3.505, 12.948], [0.923, 4.223, 11.519], [6.318, 6.711, 5.352], [5.84, 1.957, 11.657], [1.421, 1.264, 5.606], [6.594, 0.473, 11.752], [6.534, 1.057, 6.031], [5.37, 5.598, 6.044], [3.943, 9.912, 10.266], [4.364, 5.351, 9.828], [9.233, 8.469, 13.208], [10.232, 2.222, 12.02], [9.181, 1.003, 5.672], [1.27, 0.757, 8.903], [9.534, 7.65, 14.53], [8.36, 9.824, 13.453], [0.269, 9.429, 5.807], [5.67, 9.144, 5.839], [8.352, 7.387, 12.293], [3.266, 7.569, 8.987], [2.613, 5.385, 7.647], [6.777, 6.145, 10.769], [7.86, 4.992, 8.208], [8.038, 2.604, 7.389], [5.161, 6.019, 11.123], [3.978, 0.631, 5.807], [2.709, 4.539, 6.263], [9.226, 6.244, 10.063], [3.516, 8.308, 10.419], [3.137, 3.019, 6.56], [5.168, 0.045, 8.104], [8.206, 8.943, 8.431], [1.046, 10.074, 9.958], [0.126, 0.5, 6.19], [1.202, 4.577, 5.671], [2.591, 0.856, 7.976], [4.356, 1.754, 12.24], [9.595, 8.329, 7.853], [6.825, 8.054, 6.114], [4.749, 7.598, 11.128], [2.78, 1.459, 6.475], [5.417, 1.855, 9.981], [8.992, 4.563, 5.869], [8.06, 7.145, 10.728], [10.44, 6.802, 5.878], [9.664, 4.32, 13.647], [10.389, 5.257, 6.352], [1.239, 9.618, 11.567], [3.793, 6.082, 8.488], [10.428, 8.955, 12.222], [9.458, 3.57, 9.831], [6.84, 10.342, 13.246], [3.939, 5.173, 5.375], [8.042, 10.459, 7.866], [7.034, 8.044, 7.743], [0.086, 0.824, 7.802], [4.993, 6.322, 7.445], [9.786, 8.22, 6.237], [7.77, 4.099, 6.859], [8.014, 8.615, 9.999], [9.235, 4.966, 9.078], [4.802, 0.491, 9.547], [6.305, 4.276, 6.2], [5.329, 0.082, 6.482], [0.224, 3.003, 10.673], [7.97, 1.132, 6.754], [10.423, 5.112, 7.986], [2.238, 8.336, 11.37], [3.307, 0.208, 14.949], [9.772, 3.434, 18.626], [5.694, 7.018, 22.362], [9.765, 6.964, 18.75], [4.57, 3.48, 18.821], [9.4, 5.304, 16.685], [4.594, 0.088, 18.716], [5.847, 9.14, 13.594], [8.457, 1.767, 20.599], [1.737, 8.764, 21.988], [4.323, 0.015, 20.889], [4.76, 1.834, 16.811], [9.57, 3.517, 20.889], [5.702, 5.357, 18.252], [5.735, 5.261, 20.406], [9.798, 8.848, 16.832], [4.288, 2.987, 14.622], [4.619, 4.911, 16.622], [8.136, 7.013, 22.414], [2.884, 0.014, 22.412], [3.208, 5.265, 20.6], [9.796, 1.713, 16.716], [0.443, 7.016, 22.36], [1.761, 3.595, 18.684], [5.694, 3.514, 22.364], [0.486, 8.763, 20.403], [2.884, 3.514, 22.416], [1.736, 5.264, 21.988], [8.135, 0.014, 22.412], [6.989, 8.763, 21.989], [1.863, 4.784, 16.416], [1.737, 1.762, 21.988], [1.711, 6.985, 18.005], [0.485, 5.265, 20.402], [9.839, 0.098, 18.774], [0.617, 8.544, 18.344], [4.699, 7.059, 18.805], [3.207, 1.766, 20.6], [8.459, 8.764, 20.599], [8.456, 5.266, 20.598], [8.555, 7.234, 16.331], [7.045, 3.687, 18.185], [4.17, 7.251, 14.644], [7.141, 10.44, 18.605], [8.135, 3.516, 22.416], [5.735, 1.756, 20.406], [2.958, 1.522, 13.592], [0.484, 1.756, 20.404], [3.174, 3.508, 17.281], [4.737, 8.961, 16.651], [6.987, 1.763, 21.99], [5.95, 8.664, 18.242], [3.44, 0.099, 16.922], [0.609, 5.322, 18.097], [0.664, 1.76, 18.256], [8.572, 3.423, 16.916], [4.322, 3.516, 20.892], [6.029, 1.738, 18.396], [2.884, 7.014, 22.414], [5.735, 8.762, 20.406], [1.811, 10.148, 17.988], [9.573, 0.015, 20.887], [6.987, 5.264, 21.99], [3.207, 8.764, 20.599], [0.444, 3.516, 22.358], [4.322, 7.016, 20.889], [5.695, 0.016, 22.362], [0.443, 0.015, 22.36], [7.147, 3.748, 15.283], [8.562, -0.004, 17.173], [7.289, 8.981, 16.467], [9.573, 7.015, 20.887], [5.913, 2.391, 15.308], [7.288, 1.636, 16.717], [6.977, 6.773, 15.009], [4.96, 5.346, 12.538], [6.509, 1.096, 14.222], [7.017, 6.846, 17.795], [5.602, 8.086, 15.082], [7.476, 5.008, 13.326], [2.185, 1.814, 16.889], [1.649, 3.109, 13.792], [3.351, 5.186, 14.517]]}, "notes_on_the_results": {"known_limit": "Where our DFT code holds a lanthanide's 4f shell in the core, it uses pslibrary's PAW files with an added f projector. That projector was set by agreement with VASP, so a repeat in VASP isn't wholly independent. "}, "run_times": ["melt and quench of 2 cells with the learned potential PET-MAD, 64 runs (155 atoms): 2,982 to 7,378 s each on 4 vCPUs (AMD EPYC, Intel Xeon).", "r²SCAN relaxation in our DFT code, 128 runs (155 atoms): 131 to 1,157 s each on 16 vCPUs (AMD EPYC, Intel Xeon).", "HSE06 single point in our DFT code, 4 runs (155 atoms): 582 to 663 s each on 16 vCPUs (AMD EPYC)."]}